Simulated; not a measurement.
{"formula": "BaYCuSe3", "space_group": "Cmcm", "property": "point defect", "of": {"defect": "interstitial H"}, "method": {"name": "r²SCAN+rVV10 supercell at one k-point, searched from several starting structures in PBEsol, corrected for its size, and set against HSE06's band edges", "program": "VASP 6.6.1, with our DFT code for the band edges and the permittivity, and pydefect 0.10.1 for the correction", "known_error": "Hydrogen's levels were 0.07 eV from measured ones on average in eight semiconductors; formation energies were 0.5 eV off for Schottky and Frenkel pairs, nearly all in halides, and a like calculation of neutral oxygen vacancies was 0.8 eV off."}, "notes": ["Charges from +1 to −1 were calculated, in a supercell of 60 atoms whose images lie 10.6 Å apart. There, at one mean-value k-point, away from Γ, VASP relaxed 13 defect structures with PBEsol, and then, with r²SCAN+rVV10, the best at each charge that the defect held. A relaxation stops, often at its first step in the second functional, once it is predicted to gain under 4 meV more in the first or 8 meV in the second, and that gain is counted. One that runs out of steps may have up to 50 meV left. The size correction (after Kumagai and Oba) uses a static permittivity of 12.4 to 15.9 by axis.", "H₂ is taken as no richer than at 1000 K and 1 bar, and all else is at 0 K.", "Only its likeliest places were calculated, so a lower one may have been missed. Only the nearest neighbours are listed, so longer bonds may be left out.", "The remaining notes are on the crystal's structure and ground state.", "r²SCAN+rVV10 puts Cu's and Ag's filled d levels too high, so such a compound's gap is typically 0.6 to 1.1 eV too narrow, and can close."], "structure": {"cell": {"a": 4.148, "b": 13.908, "c": 10.591}, "sites": [["Ba", "4c", 0, 0.2538, 0.25], ["Y", "4a", 0, 0, 0], ["Cu", "4c", 0, 0.533, 0.25], ["Se", "4c", 0, 0.9321, 0.25], ["Se", "8f", 0, 0.3648, 0.5616]], "relaxed_in": "r²SCAN+rVV10", "starting_structure": "a calculated one from the Materials Project"}, "values": {"host_band_gap_eV": 1.78, "stable_charges": [1, -1], "further_charges_may_be_stable": true, "transition_levels": [{"charges": "+1/-1", "above_valence_band_eV": 1.21, "below_conduction_band_eV": 0.56}], "formation_energy_with_fermi_level_at_valence_band_top_eV": {"+1": 1.0, "0": 2.21, "-1": 3.42}, "formation_energy_with_fermi_level_in_mid_gap_eV": 1.89, "growth_for_these_energies": {"favours_the_defect": "most", "chemical_potentials_from_elements_at_0_K_eV": {"H": -0.71}, "in_equilibrium_with": ["H₂ gas at 1000 K and 1 bar"]}, "capture_of_a_carrier": {"charge_before": -1, "captures": "hole", "zero_phonon_line_eV": 1.21, "relaxation_energy_eV": 0.51, "mean_phonon_energy_meV": 62, "huang_rhys_factor": null, "classical_barrier_to_nonradiative_capture_eV": 0.24, "emission_peak_if_radiative_eV": 0.7, "emission_width_at_300_K_eV": 0.46}}, "ground_state": {"method": "r²SCAN+rVV10", "program": "our DFT code", "energy_above_hull_meV_per_atom": 0, "magnetic_order": "none"}, "notes_on_the_results": {"notes": ["Aligned by the mean electrostatic potential, HSE06's valence-band top lies 0.50 eV below r²SCAN+rVV10's, and its conduction-band bottom 0.09 eV above r²SCAN+rVV10's, whose gap is 1.19 eV with the supercell's settings. Unless it is said below, a deep level stays put while those edges move, so its depth changes by that edge's shift.", "The level (+1/−1) takes more than one electron at once, but there the charge 0 lies 0.00 eV higher, so near that a negative U isn't shown.", "At a charge of +1, it has 1 Se at 1.46 Å. At a charge of −1, it has 1 Cu at 1.73 Å and 2 Y at 2.09 to 2.12 Å.", "At a charge of −1 the defect can capture a hole from the valence-band top, which frees 1.21 eV. The atoms then move, by 3.3 amu^½ Å in mass-weighted distance, and give 0.51 eV to phonons, so the emission peaks at 0.70 eV. Of that relaxation, 0.13 eV is the correction for the cell's size, mostly for the ions' polarisation beyond it. The motion and its forces are only those within the cell. By the forces that set off that motion, the phonons' mean energy is 62 meV, and so the Huang–Rhys factor is 8.3. That makes the band 0.42 eV wide at half its height in the cold, and 0.46 eV at 300 K. The two states' parabolas cross 0.24 eV up, which is the classical barrier to capture without light. Any error in HSE06's gap passes into these energies. This capture is at the level (0/−1), 1.21 eV above the valence-band top and 0.57 eV below the conduction-band bottom. That isn't among the levels above, since the state at a charge of 0 misses being stable by 0.00 eV where it comes nearest. In that state, with one unpaired electron and 32% of the atoms' spin on one Cu, it has 1 Cu at 1.56 Å and 2 Y at 2.32 Å. Stiff modes rule the phonons' mean energy, and far softer ones the atoms' motion, so that Huang–Rhys factor can't be trusted. In our tests in GaN, this method's emission peaks were 0.15 to 0.9 eV too low."]}, "run_times": {"this_property": ["Our DFT code, r²SCAN single point, 2 runs (12 atoms): 16 s (144 k-points) and 19 s (48 k-points) on 4 vCPUs (AMD EPYC).", "Our DFT code, r²SCAN single point with band energies, 2 runs (12 atoms, 48 k-points): 17 s (bands at 8 k-points) and 29 s (bands at 52 k-points) on 4 vCPUs (AMD EPYC).", "Our DFT code, HSE06 single point with band energies (12 atoms, 81 k-points, bands at 2 k-points): 4.0 min on 16 vCPUs (AMD EPYC).", "Our DFT code, r²SCAN single point with band energies (12 atoms, 96 k-points, bands at 4 k-points): 18 s on 4 vCPUs (AMD EPYC).", "Our DFT code, r²SCAN DFPT Γ-point phonons, permittivity and Born charges with their ground state (12 atoms, 96 k-points, further k-points of its own for the field's response): 79 s on 16 vCPUs (AMD EPYC).", "pydefect, finite-size charge corrections, 14 runs: 2 to 3 s each on 4 vCPUs (AMD EPYC), summing to 39 s.", "Its runs, timed or not, include those on the perfect crystal, and any on an element, but not those behind its hull of competing phases."]}}